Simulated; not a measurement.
{"formula": "Cr3C2", "space_group": "Pnma", "property": "relaxed structure and ground state", "method": {"name": "PBE+D3", "program": "dft", "in_general": "The crystal is relaxed with density functional theory in a plane-wave PAW code, using PBE+D3, with spin. That is PBE, a GGA functional, with the D3(BJ) correction for dispersion forces. DFT starts from a learned potential's guess (PET-MAD or PET-OMat) where that lies near the starting structure, and from the starting structure too where the guess goes far. A few collinear magnetic orders are tried wherever a moment survives, and the relaxation keeps the starting symmetry unless such an order lowers it. All this is at 0 K, for perfectly ordered crystals, without zero-point energy, spin–orbit coupling or a Hubbard U."}, "structure": {"cell": {"a": 5.434, "b": 2.769, "c": 11.373}, "sites": [["Cr", "4c", 0.0143, 0.25, 0.0974], ["Cr", "4c", 0.1855, 0.25, 0.7265], ["Cr", "4c", 0.3677, 0.25, 0.9318], ["C", "4c", 0.0983, 0.25, 0.2975], ["C", "4c", 0.239, 0.25, 0.5487]], "relaxed_in": "PBE+D3", "starting_structure": "a measured one from the Crystallography Open Database", "before_relaxation": {"space_group": "Pnma", "cell": {"a": 5.533, "b": 2.829, "c": 11.472}, "sites": [["Cr", "4c", 0.0163, 0.25, 0.0983], ["Cr", "4c", 0.1808, 0.25, 0.7265], ["Cr", "4c", 0.3691, 0.25, 0.9313], ["C", "4c", 0.0993, 0.25, 0.2939], ["C", "4c", 0.2404, 0.25, 0.5469]]}}, "values": {"volume_Å3_per_atom": 8.56, "density_g_per_cm3": 6.99, "formation_energy_eV_per_atom": -0.157, "band_gap_eV": 0.0, "magnetic_order": "none"}, "measured": ["Measured at an unlisted temperature: a = 5.533 Å, b = 2.829 Å and c = 11.472 Å (Acta Chemica Scandinavica, 1969; COD 9009906). The relaxed volume is 4.7% smaller. In the measured cell, the relaxed fractional coordinates put every atom within 0.05 Å of its measured place."], "notes_on_the_results": {"notes": ["Relaxed Cr₃C₂: space group Pnma, 20 atoms in the primitive cell, 8.56 Å³ per atom, 6.99 g/cm³", "Neighbours: Cr1 has 5 C at 2.00 to 2.56 Å and 11 Cr at 2.52 to 2.77 Å. Cr2 has 5 C (2 at 1.99, 1 at 2.04 and 2 at 2.09 Å) and 10 Cr at 2.49 to 2.77 Å. Cr3 has 5 C (2 at 2.01, 1 at 2.03 and 2 at 2.07 Å) and 9 Cr at 2.49 to 2.77 Å. C1 has 8 Cr at 1.99 to 2.56 Å. C2 has 7 Cr at 2.00 to 2.24 Å.", "Formation energy: −0.157 eV per atom, from antiferromagnetic bcc Cr (space group Im-3m) and graphite (space group P6_3/mmc).", "Magnetism: no moments. No lower state came from starting with parallel or opposed spins.", "Band gap (PBE+D3): none, so it is a metal. The density of states at the Fermi level, averaged over about 0.1 eV, is 0.75 per eV per atom."]}, "run_times": {"this_calculation": ["PBE+D3 single point, 21 runs (20 atoms): from 15 s (200 k-points, light settings) to 7.8 min (200 k-points, spin-polarised, light settings) on 4 vCPUs, summing to 57 min.", "PBE+D3 single point, 12 runs: from 12 s (20 atoms, 546 k-points) to 4.3 min (40 atoms, 112 k-points, spin-polarised, light settings) on 16 vCPUs, summing to 15 min.", "PBE+D3 relaxation, 3 runs (20 atoms): from 39 s (252 k-points, 7 steps) to 3.6 min (200 k-points, spin-polarised, 8 steps) on 16 vCPUs (AMD EPYC), summing to 7.0 min.", "PBE+D3 single point with band energies (20 atoms, 288 k-points, bands at 252 k-points): 11 s on 16 vCPUs (AMD EPYC).", "s-dftd3, D3 dispersion energies at several volumes (20 atoms): 1 s on 4 vCPUs (Intel Xeon).", "Together these used 9.7 vCPU-hours."]}}